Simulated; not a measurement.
{"formula": "HfZrO4", "space_group": "I4_1md", "property": "Pockels effect", "method": {"name": "r²SCAN perturbation theory for χ⁽²⁾, the Raman tensors, the Born charges and the vibrations at Γ, in a clamped cell at 0 K and at low optical frequency", "program": "The DFT code, with our own scripts for combining those by Veithen, Gonze and Ghosez's formula", "known_error": "In our tests on ten bulk crystals with gaps over 1.5 eV in r²SCAN, a main entry was typically 16% from the measured one and 0.6 to 1.3 times it, but three or four times off against films of AlN and GaN, and other entries were rougher."}, "notes": ["r is in Voigt's notation, with x, y and z along a, b and c. Symmetry gives the entries that aren't listed, and all change sign in the inverted crystal.", "Each largest value is over all polarisations of the light and directions of the field. The field's sense, which isn't given, is the one that makes r positive, and its parts' signs follow that.", "A field E changes the refractive index n by −n³rE/2.", "The values leave out spin–orbit coupling.", "The remaining notes are on the crystal's structure and ground state.", "The gap in r²SCAN is typically 20 to 30% too narrow, by our tests."], "values": {"largest_r_pm_per_V": 0.03, "largest_n3r_pm_per_V": 0.34, "largest_n3r_over_the_permittivity_along_the_field_pm_per_V": 0.02, "of_the_largest_r": {"light_polarised": "at θ = 90° from z, at any φ", "field": "along c", "electrons_part_pm_per_V": 0.0, "ions_part_pm_per_V": 0.03, "clamped_permittivity_along_the_field": 17.3, "vibrations_that_give_most": [{"frequency_cm-1": 345, "part_pm_per_V": 0.02, "kinetic_energy": "82% on O and 14% on Zr"}, {"frequency_cm-1": 324, "part_pm_per_V": 0.01, "kinetic_energy": "81% on O and 12% on Zr"}]}, "r_pm_per_V": {"r13": -0.03, "r51": -0.01, "r33": 0.0}, "electrons_parts_pm_per_V": {"r13": 0.0, "r51": 0.0, "r33": -0.01}, "ions_parts_pm_per_V": {"r13": -0.03, "r51": 0.0, "r33": 0.01}, "refractive_indices_for_light_polarised": {"across c": 2.254, "along c": 2.134}}, "structure": {"cell": {"a": 7.178, "c": 10.43}, "sites": [["Hf", "8b", 0, 0.2502, 0], ["Zr", "8b", 0, 0.2498, 0.499], ["O", "4a", 0, 0, 0.0969], ["O", "4a", 0, 0, 0.3484], ["O", "4a", 0, 0, 0.5986], ["O", "4a", 0, 0, 0.8471], ["O", "16c", 0.2482, 0.2511, 0.1512]], "relaxed_in": "r²SCAN", "starting_structure": "a calculated one from the Materials Project"}, "ground_state": {"method": "r²SCAN", "program": "dft", "energy_above_hull_meV_per_atom": 37, "magnetic_order": "none"}, "notes_on_the_results": {"notes": ["The electrons' response keeps r²SCAN's own gap, which is about 4.8 eV on its k-mesh, though a mesh can miss the band edges. The cell is clamped, as above its acoustic resonances, so the part that a piezoelectric strain adds is left out.", "The product n³r is largest for about the same light and field as r.", "The ratio of n³r to the clamped permittivity along the field is largest for about the same light and field as r.", "The remaining notes are on the crystal's structure and ground state.", "The crystal's relaxation began in space group Cm with 24 atoms in the primitive cell, and ended within 0.03 Å of the higher symmetry of space group I4_1md."]}, "run_times": {"this_property": ["r²SCAN DFPT Raman tensors and χ⁽²⁾ with their ground state (24 atoms, 3×3×3 k-mesh, 4×4×4 k-mesh for the field's response in a reduced basis): 24 min on 16 vCPUs (AMD EPYC).", "r²SCAN DFPT Γ-point phonons, permittivity and Born charges with their ground state (24 atoms, 48 k-points, 96-point k-mesh for the field's response in a reduced basis): 49 min on 16 vCPUs (AMD EPYC).", "Together these used 19 vCPU-hours."]}}